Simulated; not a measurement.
{"formula": "Zn4SeS3", "space_group": "P-43m", "property": "band gap", "method": {"name": "HSE06, without phonons or spin–orbit coupling, but for the values that name the coupling", "program": "dft", "known_error": "In our tests on 150 semiconductors to which it gave 1 to 4 eV, HSE06 missed the measured gap by 0.3 eV on average, and was up to about 1 eV too narrow in ionic ones."}, "structure": {"cell": {"a": 5.459}, "sites": [["Zn", "4e", 0.2563, 0.2563, 0.2563], ["Se", "1a", 0, 0, 0], ["S", "3c", 0, 0.5, 0.5]], "relaxed_in": "r²SCAN", "starting_structure": "an ordered model of a disordered alloy, made by putting other elements into a structure from the Materials Project or the Crystallography Open Database and relaxing it with the learned potential PET-OMat"}, "values": {"band_gap_eV": 3.03, "gap_type": "direct", "valence_top_at": "Γ", "conduction_bottom_at": "Γ", "least_direct_gap_eV": 3.03, "band_gap_with_spin_orbit_eV": 2.98}, "ground_state": {"method": "r²SCAN", "program": "dft", "energy_above_hull_meV_per_atom": 8, "band_gap_eV": 2.4, "magnetic_order": "none"}, "notes_on_the_results": {"notes": ["The gap with spin–orbit coupling is HSE06's, less the 0.05 eV that the coupling takes from the gap in r²SCAN on this structure."]}, "run_times": {"this_property": ["HSE06 single point with band energies (8 atoms, 54 k-points, bands at 1 k-point): 13 s on 16 vCPUs (AMD EPYC).", "r²SCAN+SOC single point with band energies (8 atoms, 54 k-points, with a search for the band edges over many further k-points): 15 s on 16 vCPUs (AMD EPYC).", "Together these used 7.5 vCPU-minutes.", "Of these, the runs added for a study of the band edges with spin–orbit coupling (methods run: r²SCAN+SOC) used 4.0 vCPU-minutes.", "A calculation may also rest on runs that weren't added for it."]}}